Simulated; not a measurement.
{"formula": "CaFe2Ga9", "space_group": "P6/mmm", "property": "magnetic ordering temperature, exchange couplings and magnons", "method": {"name": "r²SCAN linear response, with a classical Monte Carlo", "program": "The DFT code and UppASD 6.0.2"}, "notes": ["The spins are turned slightly, with all the electrons free to relax, and the energy is mapped on E = −Σ J e·e over pairs of unit vectors, so a positive J favours parallel spins.", "The model leaves out anisotropy, which can hold a collinear order against a small gain.", "The Curie–Weiss temperature is much rougher than an ordering temperature, and can have the wrong sign where couplings compete.", "A coupling's neighbours are the number of such pairs that an atom of its first site has, on average.", "The remaining notes are on the crystal's structure and ground state.", "r²SCAN puts the magnetic metals Cr, Fe and Co too low in energy beside many of their compounds, so one that has been made can seem unstable, most of all where that element is among its competing phases.", "r²SCAN can give a metal moments that are too large, or that the real one lacks, and can choose the wrong order."], "caution": "Some of these results are doubtful; see the notes after them.", "structure": {"cell": {"a": 7.97, "c": 3.667}, "sites": [["Ca", "1a", 0, 0, 0], ["Fe", "2c", "1/3", "2/3", 0], ["Ga", "3f", 0.5, 0, 0], ["Ga", "6m", 0.203, 0.406, 0.5]], "relaxed_in": "r²SCAN", "starting_structure": "a calculated one from the Alexandria database"}, "values": {"neel_temperature_K": null, "mean_field_temperature_K": null, "curie_weiss_temperature_K": -6.1, "model_keeps_the_order": false, "magnon_bandwidth_meV": null, "mean_spins_with_what_they_induce_μB": {"Fe": 0.84}, "chief_couplings": [{"pair": "Fe–Fe", "distance_Å": 3.67, "neighbours": 2, "spins": "parallel", "J_meV": 23.3}, {"pair": "Fe–Fe", "distance_Å": 4.6, "neighbours": 3, "spins": "opposed", "J_meV": -2.1}, {"pair": "Fe–Fe", "distance_Å": 5.88, "neighbours": 6, "spins": "opposed", "J_meV": -3.4}, {"pair": "Fe–Fe", "distance_Å": 7.33, "neighbours": 2, "spins": "parallel", "J_meV": 3.1}, {"pair": "Fe–Fe", "distance_Å": 7.97, "neighbours": 6, "spins": "parallel", "J_meV": -1.8}, {"pair": "Fe–Fe", "distance_Å": 8.77, "neighbours": 12, "spins": "parallel", "J_meV": -1.2}]}, "ground_state": {"method": "r²SCAN", "program": "dft", "energy_above_hull_meV_per_atom": 55, "magnetic_order": "antiferromagnetic"}, "notes_on_the_results": {"notes": ["In this calculation it is a metal.", "All of one atom's couplings add up to: Fe +66.7 meV. In such a sum each counts as positive where it favours this order. The model fades them out between 12 and 24 Å, and each sum is of the faded ones, though the chief couplings are given whole. In the model, parallel spins lie 34 meV per spin above this order, with the structure held.", "Cooled in UppASD, the model ends in a spiral or canted state, 1.5 meV per spin below this order. That gain is 4.3% of the cooled state's energy. In that state the Fe–Fe pairs at 7.97 Å that are parallel in this order have a mean cosine of −0.15, and the Fe–Fe pairs at 8.77 Å that are parallel in this order have a mean cosine of −0.15.", "In a classical Monte Carlo (UppASD) the cooled state orders at 100 K, against 269 K in mean field. Since that state isn't the collinear order that was calculated, neither of its temperatures is given as a value. Couplings from small turns may not hold so far from the calculated order, so they suggest only that turning some spins would lower it. Moments this small change their size as they turn, which the model leaves out, so the temperatures may be wrong by a factor of two or more.", "The response is on a k-mesh of 686 points, with a smearing of 0.1 eV.", "A metal's distant couplings converge slowly. In our test on 142 metals of up to 16 atoms, by the force theorem, a k-mesh 1.5 times as fine, with the couplings faded out by 36 Å, changed the mean-field temperature by a median 1%. It changed those stiffnesses and magnon speeds that we would give as values by a median 3%, and one in ten by over 14%, and it reversed the order's stability against small turns in 9 of the metals."]}, "run_times": {"this_property": ["r²SCAN single point (12 atoms, 128 k-points, spin-polarised, light settings): 18 s on 4 vCPUs (AMD EPYC).", "r²SCAN single point with exchange couplings (12 atoms, 686 k-points, spin-polarised): 5.8 min on 16 vCPUs (Intel Xeon).", "UppASD, classical Heisenberg Monte Carlo temperature scan with the model's ground state (2 spins and 576 couplings per cell, supercells of some thousands of spins): 8.2 min on 2 vCPUs (AMD EPYC).", "Together these used 1.8 vCPU-hours."]}}